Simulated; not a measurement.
{"title": "The residual resistivity of NiSi (MnP type) with S on sites of Si, 3.1 for each 100 of all its sites, which is 6% of its Si sites", "composition, at.%": {"Ni": 50.0, "Si": 46.9, "S": 3.1}, "the perfect crystal": "NiSi (MnP type), Pnma (62)", "series": ["The residual resistivity of NiSi (MnP type) with S on sites of Si", "The residual resistivity of NiSi (MnP type) with defects, about 3 for each 100 of all the crystal's sites", "The residual resistivity of silicides with S on sites of Si, about 3 for each 100 of all the crystal's sites"], "method": "The Kubo–Greenwood formula, summed by our own script on the levels and velocities of plane-wave PAW DFT in VASP 6.6.1, in r²SCAN, PBEsol and LDA, all on structures that PBEsol relaxed at 400 eV on 2×2×2 k-points. Each method has one self-consistent run on each cell, on 8 other inequivalent k-points, at 400 eV, with a Gaussian smearing of 0.1 eV and the PBE PAW datasets Si, S and Ni. These cells have no spin, since PBEsol, begun with parallel moments, had kept none over 0.15 μB by the end of its relaxation, though its iterations can lose weak ones. A periodic cell conducts perfectly by itself, so each one's conductivity, as a mean over directions, was summed with an added scattering rate η of 0.1 to 0.5 eV (a Lorentzian's half width), and fitted to 1/(ρ + aη) + cη. The result is the cells' mean ρ, and the extrapolation is our own. The atoms are at rest, so it leaves out phonons, as well as grain boundaries, surfaces, spin–orbit coupling and localisation beyond the cell.", "structures found by": "Three supercells of different shapes each had 96 Ni and 96 Si sites. In each, 6 random Si atoms were replaced by S. Each cell was shaken and relaxed on the learned potential PET-MAD, and PBEsol then relaxed its atoms and its cell. The disorder is frozen in, and wasn't annealed. We didn't calculate whether the crystal would hold so much, or would hold it in this form, so a real film may instead have other defects, clusters or a second phase.", "our tests": "We compared about 680 of our results with about 3 defects for each 100 sites, in PBEsol, with the dilute limit by another method and program, which they needn't match exactly. In hosts with ample carriers, about 530 defects with no spin gave a median of 0.99 times that limit, with four fifths between 0.78 and 1.22 times, and all between 0.3 and 2.5. Another 70 weak scatterers, whose limit is under 5 µΩ·cm, gave 0.8 to 2.3 times, and 34 that were run with spin 0.2 to 1.9. In semimetals and other hosts with few carriers, 46 gave 0.1 to 3.3 times. That leaves out the cases that we call unresolved and ten whose guests lay in another place, and no larger amount was compared. The functionals share these errors, so their spread is no bound on them.", "lab check": "This method narrowly passed its lab check on crystals. r²SCAN (or PBEsol, for three with moments) was off by a factor of 1.32 on average, where our limit for passing is 1.35, against the measured residual resistivities of 21 crystals with 2 to 26% of vacancies or solutes. It gave 0.6 to 1.3 times the measured value, but 3.5 times for one nitride whose perfect crystal is unstable. It put in the right order all ten pairs that differ only in amount, and whose measured values differ by over 20%. None had interstitials or exchanged atoms, and none was of NiAl, TiN, Ru, Mo, Rh or Ir.", "results": {"r²SCAN": {"the residual resistivity, in µΩ·cm": 37.8, "the same from each cell alone, µΩ·cm": [45.5, 36.6, 31.3], "the same from η of 0.2 to 0.6 eV, µΩ·cm": 41.3, "the same for the perfect crystal, which should give zero, µΩ·cm": 0.9, "states at the Fermi level, per eV and atom": 0.3, "the perfect crystal's states there": 0.26}, "PBEsol": {"the residual resistivity, in µΩ·cm": 37.0, "the same from each cell alone, µΩ·cm": [44.0, 35.1, 31.8], "the same from η of 0.2 to 0.6 eV, µΩ·cm": 40.4, "the same for the perfect crystal, which should give zero, µΩ·cm": 1.0, "states at the Fermi level, per eV and atom": 0.32, "the perfect crystal's states there": 0.27}, "LDA": {"the residual resistivity, in µΩ·cm": 36.7, "the same from each cell alone, µΩ·cm": [43.6, 35.0, 31.6], "the same from η of 0.2 to 0.6 eV, µΩ·cm": 40.1, "the same for the perfect crystal, which should give zero, µΩ·cm": 0.9, "states at the Fermi level, per eV and atom": 0.32, "the perfect crystal's states there": 0.27}}, "the methods' range, as % of their mean": 3, "the resistivity over the number of defects for each 100 of all the sites, µΩ·cm": {"r²SCAN": 12, "PBEsol": 12, "LDA": 12}, "each element's rough share of the states at the Fermi level within the atoms' spheres, in r²SCAN, %": {"Ni": 80, "Si": 17, "S": 3}, "the relaxed cells, in PBEsol": {"density, g/cm³": 6.09, "the perfect crystal's density, g/cm³": 6.09, "swelling over the perfect crystal with as many sites, % by volume (unsure by 0.5 points or more)": 0.3, "the largest principal strain of any cell against the perfect crystal, at equal volumes, % (unsure by up to 2 points)": 1.6, "rms move of the atoms from their sites, Å": 0.04, "shortest and typical distance from an atom of the first element to the nearest of the second, Å": {"S–S": [2.88, 4.59], "S–Si": [2.67, 2.73], "S–Ni": [2.18, 2.2], "Si–Si": [2.61, 2.64], "Si–Ni": [2.24, 2.27], "Ni–Ni": [2.6, 2.64]}}, "the first cell": {"vectors, Å": [[-0.001, 6.698, -11.086], [-10.224, -6.695, -5.542], [-10.222, 6.694, 5.54]], "atoms, Å": [["Si", -14.42, 0.82, -5.08], ["Si", -13.67, 2.5, -2.34], ["Si", -11.14, 2.5, -0.45], ["Si", -11.87, 0.82, -3.25], ["Si", -14.42, 0.82, 0.45], ["Si", -13.71, 9.22, -7.81], ["Si", -11.14, 9.22, -6.02], ["Si", -11.87, 7.54, -8.78], ["Si", -14.41, 4.2, -10.63], ["Si", -13.67, 5.86, -7.84], ["Si", -11.12, 5.87, -6.04], ["Si", -11.87, 4.2, -8.79], ["Si", -14.41, 4.17, -5.07], ["Si", -13.67, 5.86, -2.32], ["Si", -11.13, 5.84, -0.48], ["Si", -11.86, 4.19, -3.25], ["Si", -3.48, -0.85, -2.29], ["Si", -11.15, 12.56, -6.01], ["Si", -11.87, 4.18, 2.33], ["Si", -14.42, 7.53, -5.05], ["Si", -3.47, 2.51, -7.83], ["Si", -11.15, 9.19, -0.47], ["Si", -11.87, 7.54, -3.25], ["Si", -9.29, -2.53, -5.06], ["Si", -8.56, -0.84, -2.29], ["Si", -6.06, 5.88, -11.58], ["Si", -6.79, -2.51, -3.22], ["Si", -9.31, 0.83, -10.65], ["Si", -6.0, 2.51, -5.98], ["Si", -6.71, 0.8, -8.81], ["Si", -9.32, 0.82, -5.09], ["Si", -6.0, 2.51, -0.46], ["Si", -6.68, 0.78, -3.29], ["Si", -9.32, 0.85, 0.46], ["Si", -8.62, 9.26, -7.83], ["Si", -6.02, 9.23, -6.0], ["Si", -9.3, 4.22, -10.63], ["Si", -8.62, 5.85, -7.8], ["Si", -6.04, 5.84, -5.99], ["Si", -6.72, 4.22, -8.82], ["Si", -9.32, 4.2, -5.09], ["Si", -8.57, 5.87, -2.28], ["Si", -6.05, 5.85, -0.5], ["Si", -6.71, 4.22, -3.27], ["Si", -9.28, 4.16, 0.49], ["Si", -8.58, 5.85, 3.22], ["Si", -16.26, 5.86, -11.59], ["Si", -6.76, 4.2, 2.28], ["Si", -9.27, 7.56, -5.07], ["Si", -8.62, 9.17, -2.28], ["Si", -16.23, 2.5, -5.99], ["Si", -6.77, 7.53, -3.25], ["Si", -9.32, 7.53, 0.47], ["Si", -18.81, 2.5, -2.31], ["Si", -16.3, 2.47, -0.52], ["Si", -16.98, 0.83, -3.25], ["Si", -9.32, 10.9, -5.09], ["Si", -18.9, 5.85, -7.79], ["Si", -16.22, 5.85, -5.95], ["Si", -4.2, 0.83, -5.05], ["Si", -3.46, 2.52, -2.31], ["Si", -11.13, -4.19, -6.02], ["Si", -1.65, 0.83, -3.27], ["Si", -4.17, 0.84, 0.45], ["Si", -13.68, 2.52, -13.39], ["Si", -11.14, 2.53, -11.56], ["Si", -11.88, 0.85, -14.33], ["Si", -4.21, 4.2, -10.59], ["Si", -3.46, 5.86, -7.83], ["Si", -11.14, -0.84, -11.58], ["Si", -1.66, 4.19, -8.78], ["Si", -4.2, 4.2, -5.06], ["Si", -13.68, -0.84, -7.85], ["Si", -11.13, -0.85, -6.03], ["Si", -11.85, -2.51, -8.79], ["Si", -14.42, -2.51, -5.07], ["Si", -13.69, -0.83, -2.31], ["Si", -11.14, 5.88, -11.56], ["Si", -11.86, -2.51, -3.25], ["Si", -14.42, 0.85, -10.6], ["Si", -13.68, 2.5, -7.85], ["Si", -11.14, 2.5, -6.0], ["Si", -11.87, 0.83, -8.8], ["Si", -9.32, -5.87, -5.09], ["Si", -8.62, 2.54, -13.36], ["Si", -6.02, 2.52, -11.51], ["Si", -9.31, -2.52, -10.61], ["Si", -8.58, -0.85, -7.83], ["Si", -6.1, -0.79, -6.06], ["Si", -16.97, 4.17, -3.24], ["S", -14.38, 4.16, 0.41], ["S", -8.63, 2.52, -7.89], ["S", -8.61, 2.51, -2.36], ["S", -6.7, 7.55, -8.74], ["S", -16.93, 4.2, -8.73], ["S", -16.91, 7.53, -8.75], ["Ni", -15.28, 0.84, -1.75], ["Ni", -12.82, 2.5, -4.51], ["Ni", -10.26, 2.51, -3.81], ["Ni", -12.73, 0.84, -1.04], ["Ni", -15.31, 7.52, -7.25], ["Ni", -12.85, 2.51, 1.05], ["Ni", -10.28, 2.51, 1.74], ["Ni", -12.73, 7.54, -6.58], ["Ni", -15.3, 4.19, -7.26], ["Ni", -12.83, 5.87, -10.05], ["Ni", -10.26, 5.88, -9.35], ["Ni", -12.72, 4.18, -6.58], ["Ni", -15.3, 4.18, -1.71], ["Ni", -12.81, 5.86, -4.52], ["Ni", -10.26, 5.87, -3.82], ["Ni", -12.74, 4.17, -1.05], ["Ni", -5.08, 4.19, -12.8], ["Ni", -12.84, 5.84, 1.03], ["Ni", -10.28, 5.83, 1.72], ["Ni", -12.74, 10.89, -6.56], ["Ni", -5.06, 0.84, -7.27], ["Ni", -12.83, 9.21, -4.5], ["Ni", -10.27, 9.22, -3.82], ["Ni", -12.74, 7.52, -1.04], ["Ni", -10.18, 4.21, -12.82], ["Ni", -7.72, -0.83, -4.51], ["Ni", -5.15, -0.9, -3.84], ["Ni", -7.61, 4.17, -12.11], ["Ni", -10.17, 0.83, -7.28], ["Ni", -7.71, 2.5, -10.01], ["Ni", -5.17, 2.52, -9.33], ["Ni", -7.63, 0.9, -6.61], ["Ni", -10.17, 0.84, -1.74], ["Ni", -7.71, 2.5, -4.47], ["Ni", -5.16, 2.52, -3.8], ["Ni", -7.61, 0.88, -1.07], ["Ni", -10.16, 7.56, -7.28], ["Ni", -7.7, 2.48, 1.05], ["Ni", -5.16, 2.51, 1.73], ["Ni", -7.62, 7.56, -6.61], ["Ni", -10.17, 4.17, -7.28], ["Ni", -7.72, 5.9, -10.02], ["Ni", -5.17, 5.9, -9.36], ["Ni", -7.62, 4.16, -6.59], ["Ni", -10.16, 4.17, -1.72], ["Ni", -7.73, 5.84, -4.51], ["Ni", -5.15, 5.88, -3.81], ["Ni", -7.61, 4.15, -1.06], ["Ni", -10.19, 10.91, -7.27], ["Ni", -7.72, 5.87, 1.02], ["Ni", -15.38, -0.84, -3.82], ["Ni", -7.62, 10.88, -6.59], ["Ni", -10.19, 7.52, -1.73], ["Ni", -7.72, 9.26, -4.48], ["Ni", -15.39, 2.52, -9.35], ["Ni", -7.61, 7.55, -1.04], ["Ni", -10.18, 7.51, 3.79], ["Ni", -17.94, 2.51, -4.5], ["Ni", -15.38, 2.5, -3.81], ["Ni", -17.86, 0.81, -1.05], ["Ni", -10.18, 10.85, -1.74], ["Ni", -17.95, 5.86, -10.02], ["Ni", -15.4, 5.85, -9.36], ["Ni", -17.85, 4.18, -6.6], ["Ni", -5.05, 0.85, -1.74], ["Ni", -2.61, 2.52, -4.51], ["Ni", -10.27, -4.19, -9.36], ["Ni", -2.5, 0.84, -1.06], ["Ni", -5.08, 7.54, -7.26], ["Ni", -12.82, -4.18, -4.51], ["Ni", -10.26, -4.19, -3.81], ["Ni", -12.73, 0.85, -12.12], ["Ni", -5.07, 4.19, -7.27], ["Ni", -2.61, 5.87, -10.04], ["Ni", -10.27, -0.83, -14.89], ["Ni", -2.51, 4.19, -6.58], ["Ni", -5.06, 4.18, -1.73], ["Ni", -12.82, -0.84, -10.05], ["Ni", -10.26, -0.83, -9.36], ["Ni", -12.73, -2.51, -6.58], ["Ni", -15.28, 4.18, -12.84], ["Ni", -12.82, -0.85, -4.52], ["Ni", -10.26, -0.84, -3.82], ["Ni", -12.72, 4.2, -12.13], ["Ni", -15.29, 0.84, -7.29], ["Ni", -12.82, 2.53, -10.05], ["Ni", -10.25, 2.52, -9.37], ["Ni", -12.73, 0.83, -6.58], ["Ni", -10.18, 0.86, -12.83], ["Ni", -7.71, -4.22, -4.48], ["Ni", -15.39, 2.52, 1.71], ["Ni", -7.62, 0.82, -12.15], ["Ni", -10.16, -2.52, -7.28], ["Ni", -7.72, -0.84, -10.04], ["Ni", -15.37, 5.83, -3.8], ["Ni", -7.61, -2.53, -6.57]]}, "run_times": ["relaxations with the learned potential PET-MAD, and not DFT, 4 runs (192 atoms): 29 to 45 s each on 4 vCPUs (AMD EPYC).", "PBEsol test for moments, in VASP, 4 runs (192 atoms): 892 to 1,399 s each on 32 vCPUs (AMD EPYC).", "PBEsol relaxation, in VASP, 4 runs (192 atoms): 1,299 to 3,787 s each on 32 vCPUs (AMD EPYC).", "r²SCAN single point with optical matrix elements, in VASP, 6 runs (192 atoms): 1,381 to 2,810 s each on 32 vCPUs (AMD EPYC, Intel Xeon).", "PBEsol single point with optical matrix elements, in VASP, 6 runs (192 atoms): 1,241 to 2,796 s each on 32 vCPUs (AMD EPYC, Intel Xeon).", "LDA single point with optical matrix elements, in VASP, 6 runs (192 atoms): 884 to 1,911 s each on 32 vCPUs (AMD EPYC, Intel Xeon)."]}